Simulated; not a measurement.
{"formula": "LiMnPu2O8", "space_group": "Cmmm", "property": "magnetic ground state among collinear orders", "method": {"name": "r²SCAN+U (U = 1.7 eV on Mn and 1 eV on Pu)", "program": "dft", "known_error": "On oxides and halides with a U in our tests, it told rightly whether a magnet has a net moment or is an antiferromagnet in 158 of 184, missed measured ordered moments by 0.3 μB on average, and gave an order to 10 of 11 that really have none."}, "notes": ["The moments are spins alone, and a site's is that within a sphere whose radius is about 0.4 of its atom's shortest bond.", "A label such as O1 counts that element's sites, in the structure's order.", "The values with spin–orbit coupling rest on a further run, with no atom moved and the spins started along c. All the others leave it out. A small change in an actinide's spin doesn't show that the coupling matters little.", "The moments on plutonium are the spins alone, without the orbital moment, which opposes the spin and is usually as large or larger. The real moments on plutonium, and their order, may be quite different, or they may vanish.", "In our tests on oxides, the gap in r²SCAN with a U missed measured ones by 0.5 eV on average, and was about as often too wide as too narrow."], "caution": "Some of these results are doubtful; see the notes after them.", "structure": {"cell": {"a": 6.447, "b": 6.437, "c": 6.945}, "sites": [["Li", "2a", 0, 0, 0], ["Mn", "2d", 0, 0, 0.5], ["Pu", "4l", 0, 0.5, 0.2459], ["O", "4i", 0, 0.3051, 0], ["O", "4j", 0, 0.2893, 0.5], ["O", "8o", 0.2058, 0, 0.2612]], "relaxed_in": "r²SCAN+U (U = 1.7 eV on Mn and 1 eV on Pu)", "starting_structure": "a calculated one from the Alexandria database"}, "values": {"magnetic_order": "ferromagnetic", "kind_of_order_is_decided_in_this_method": false, "net_moment_μB_per_formula_unit": 8.0, "magnetisation_T": 0.65, "site_moments_μB": {"Mn": 3.27, "Pu": 2.08, "O1": -0.14, "O2": -0.09, "O3": -0.15}, "with_spin_orbit": {"sizes_of_spin_moments_μB": {"Mn": 3.27, "Pu": 1.9, "O": 0.11}, "net_spin_moment_μB_per_formula_unit": 7.77}, "without_it_on_the_same_k_points": {"sizes_of_spin_moments_μB": {"Mn": 3.27, "Pu": 2.08, "O": 0.14}, "net_spin_moment_μB_per_formula_unit": 8.0}, "list_of_orders_from_another_structure_or_filling": [{"order": "spins opposed in none of the Pu–Pu pairs at 3.41 Å, none at 3.51 Å, half of the Mn–Pu pairs at 3.68 Å and half of the Mn–Mn pairs at 4.57 Å", "energy_meV_per_magnetic_atom": -0.6}, {"order": "parallel spins", "energy_meV_per_magnetic_atom": 0}, {"order": "spins opposed in none of the Pu–Pu pairs at 3.41 Å, all at 3.51 Å, half of the Mn–Pu pairs at 3.68 Å and half of the Mn–Mn pairs at 4.57 Å", "energy_meV_per_magnetic_atom": 8.6}, {"order": "spins opposed in all of the Pu–Pu pairs at 3.41 Å, none at 3.51 Å, none of the Mn–Pu pairs at 3.68 Å and none of the Mn–Mn pairs at 4.57 Å", "energy_meV_per_magnetic_atom": 49}, {"order": "Mn opposed to Pu (spins opposed in none of the Pu–Pu pairs at 3.41 Å, none at 3.51 Å, all of the Mn–Pu pairs at 3.68 Å and none of the Mn–Mn pairs at 4.57 Å)", "energy_meV_per_magnetic_atom": 99}]}, "ground_state": {"method": "r²SCAN+U", "program": "dft", "energy_above_hull_meV_per_atom": 200}, "notes_on_the_results": {"notes": ["Opposed spins lay about as low or lower in the rougher runs, and that order may not have been relaxed in the structure by which parallel spins then gained, so the kind of order isn't decided.", "By their coarse meshes of k-points, the list's energies can be several meV off.", "The runs in the list of orders had another structure, spin state or filling of the orbitals than the ground state, so their energies don't measure the coupling of its spins.", "This is the lowest state found from 15 collinear starts. The list's distances and energies, per Mn or Pu atom, are from rougher runs with fewer k-points, on the structure to which parallel spins first relaxed. With the two compared states relaxed and with the full k-points, the best other state lies 32 meV per Mn or Pu atom higher. The list leaves out further states, from +18.9 up. In the list, the states at 0 and +99 are metals.", "Parallel spins gain 47 meV per Mn or Pu atom by a distortion that changes the crystal's symmetry, to which an opposed order led. Much of that gain may come from another filling of the f orbitals, and not from the atoms' moves.", "A distortion to a lower symmetry strains the crystal by up to 0.9% and shifts atoms by up to 0.08 Å, which is averaged out in the structure that is given.", "Another order, which lay 8.6 meV per Mn or Pu atom above parallel spins in the rougher runs, has no final run on this state's structure. So their lead may be smaller.", "The electrons with a U may settle in several states, and this is the lowest that a search found in this cell. The orbitals with a U have less symmetry than the starting structure, and the atoms were free to follow."]}}